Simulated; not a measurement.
{"material": "amorphous Ba₀.₈La₀.₂O₁.₁ on Si", "family": "amorphous insulators on silicon, germanium and other cubic channels", "design": {"channel": "Si", "host": "Ba", "guest": "La", "share": 0.2, "nitrogen": 0}, "what": "one cell of amorphous Ba₀.₈La₀.₂O₁.₁", "formula": "Ba32La8O44", "method": "Quenched from the melt with the learned potential PET-MAD, which also gave the vibrations, and relaxed with its cell in r²SCAN (our DFT code). The gap with vibrations is from one snapshot, so its difference from the gap at rest is noisy. A gap is at Γ. It passes over one filled level for every 20 anions, and up to as many empty ones that are spread over fewer than ten atoms. The optical permittivity is from r²SCAN in VASP.", "check_against_measurements": {"summary": "This method failed its check, against internal photoemission from one group on 12 channels and photoemission from seven groups on silicon. Between channels, a change in the insulator's conduction edge over the channel's valence edge was 0.68 eV off (root mean square), where 0.5 was allowed and predicting no change gives 0.70. A change of insulator was 0.69 eV off for electrons, against 0.64, and 0.87 for holes, against 0.92. Without silica, both were about twice as far off as predicting no change. Against internal photoemission, the conduction edges of insulators other than silica lay 0.5 eV too low on silicon, on average, and 0.5 eV too high on germanium. Barriers for holes were 0.7 eV too high on average, and Al₂O₃'s and HfO₂'s on silicon 0.9 to 2.3 eV too high. Nine of the alloy channels weren't compared, SiGe among them. The channel's gap, which the barrier for electrons subtracts, is unchecked, as are the density, the permittivity and the bonds.", "properties": {}}, "caveats": ["By our own rule, a cell is partly crystallised if its cations' strongest Bragg peak is over half a perfect crystal's. Glassy ones have 0.15 to 0.4 of it, and some lie between.", "The hybrid's gaps of these glasses can miss those of real films by about 2 eV either way. Silica's is 9.9 eV against a measured 8.9 (Afanas'ev and Stesmans, 2000)."], "quench_ps": 13.8, "partly_crystallised": false, "gap_ev": {"r2scan": 2.883, "hse06": 3.771, "dielectric_dependent_pbe0": 4.638, "dielectric_dependent_pbe0_with_vibrations": 4.497}, "cations": {"Ba": {"anions_around": 4.938, "median_bond_angstrom": 2.662}, "La": {"anions_around": 5.25, "median_bond_angstrom": 2.379}}, "largest_force_left_ev_angstrom": 0.039, "structure_from_learned_potential": {"lattice_angstrom": [[12.405, 0.0, 0.0], [0.0, 12.405, 0.0], [0.0, 0.0, 12.405]], "sites_fractional": [["O", 0.516, 0.4849, 0.9946], ["Ba", 0.9105, 0.7613, 0.4832], ["O", 0.2961, 0.9637, 0.2347], ["O", 0.9871, 0.6477, 0.9224], ["Ba", 0.8706, 0.1773, 0.0624], ["Ba", 0.7848, 0.0795, 0.6122], ["O", 0.223, 0.3273, 0.8913], ["O", 0.7974, 0.9302, 0.4567], ["Ba", 0.665, 0.7841, 0.0378], ["Ba", 0.8331, 0.5154, 0.0015], ["Ba", 0.1852, 0.5531, 0.3492], ["O", 0.3824, 0.6041, 0.3636], ["Ba", 0.1568, 0.945, 0.0703], ["O", 0.1244, 0.7241, 0.4419], ["Ba", 0.6493, 0.3253, 0.9447], ["O", 0.2507, 0.8814, 0.6812], ["La", 0.0864, 0.4599, 0.9099], ["O", 0.1392, 0.0098, 0.4738], ["O", 0.3197, 0.3141, 0.2175], ["O", 0.3221, 0.2362, 0.5372], ["Ba", 0.5936, 0.945, 0.4244], ["Ba", 0.8873, 0.874, 0.8825], ["O", 0.5157, 0.4324, 0.6464], ["O", 0.7561, 0.3589, 0.1178], ["Ba", 0.3467, 0.0135, 0.5647], ["Ba", 0.6616, 0.7964, 0.6758], ["Ba", 0.4794, 0.0273, 0.1256], ["Ba", 0.5159, 0.2168, 0.6574], ["Ba", 0.5912, 0.5314, 0.2003], ["O", 0.7882, 0.6125, 0.1739], ["O", 0.4675, 0.7263, 0.7325], ["O", 0.0747, 0.132, 0.0702], ["O", 0.0183, 0.4821, 0.1315], ["Ba", 0.3809, 0.323, 0.0277], ["O", 0.5165, 0.7287, 0.1645], ["O", 0.2404, 0.5678, 0.8792], ["O", 0.6002, 0.1316, 0.4976], ["Ba", 0.858, 0.4271, 0.2689], ["Ba", 0.1169, 0.3069, 0.1649], ["La", 0.6836, 0.2198, 0.352], ["O", 0.8515, 0.169, 0.2683], ["O", 0.7482, 0.9507, 0.7619], ["Ba", 0.8759, 0.3065, 0.7376], ["Ba", 0.1441, 0.7364, 0.8114], ["Ba", 0.4221, 0.4153, 0.4458], ["Ba", 0.7032, 0.4519, 0.5546], ["La", 0.0738, 0.9561, 0.6585], ["O", 0.9565, 0.3144, 0.9253], ["O", 0.6924, 0.1994, 0.7797], ["La", 0.8837, 0.6138, 0.7446], ["O", 0.763, 0.471, 0.7883], ["O", 0.7829, 0.6411, 0.5867], ["O", 0.7382, 0.7037, 0.848], ["O", 0.4021, 0.8522, 0.4474], ["O", 0.2732, 0.8153, 0.9504], ["O", 0.6282, 0.4028, 0.3636], ["Ba", 0.5775, 0.566, 0.8099], ["Ba", 0.0134, 0.6859, 0.1329], ["O", 0.0108, 0.8774, 0.2289], ["Ba", 0.3267, 0.4459, 0.7421], ["O", 0.5257, 0.9065, 0.9582], ["La", 0.631, 0.044, 0.8755], ["O", 0.0999, 0.3057, 0.3728], ["O", 0.4891, 0.0144, 0.7316], ["Ba", 0.9764, 0.155, 0.4273], ["Ba", 0.3402, 0.6482, 0.0347], ["Ba", 0.2753, 0.1698, 0.347], ["La", 0.1538, 0.8752, 0.3442], ["O", 0.5232, 0.1751, 0.9884], ["O", 0.967, 0.7968, 0.6792], ["O", 0.7674, 0.9802, 0.0214], ["O", 0.8113, 0.2765, 0.4929], ["O", 0.0184, 0.4703, 0.7357], ["Ba", 0.8223, 0.9669, 0.238], ["Ba", 0.1003, 0.1632, 0.8698], ["O", 0.0722, 0.9563, 0.848], ["Ba", 0.1351, 0.3375, 0.5723], ["La", 0.3976, 0.874, 0.822], ["Ba", 0.3265, 0.7002, 0.5655], ["La", 0.3847, 0.7701, 0.2793], ["O", 0.9988, 0.1318, 0.6591], ["O", 0.6214, 0.0521, 0.265], ["O", 0.2154, 0.7102, 0.2037], ["O", 0.2573, 0.4936, 0.5564]]}, "structure_after_r2scan": {"lattice_angstrom": [[12.872, 0.466, -0.331], [0.466, 12.877, -0.478], [-0.331, -0.478, 11.526]], "sites_fractional": [["O", 0.5208, 0.4816, 0.0118], ["Ba", 0.8694, 0.7387, 0.4688], ["O", 0.3736, 0.9832, 0.3146], ["O", 0.9952, 0.6482, 0.9029], ["Ba", 0.9054, 0.1437, 0.0849], ["Ba", 0.7825, 0.0626, 0.6066], ["O", 0.2292, 0.3298, 0.8911], ["O", 0.7544, 0.9033, 0.4444], ["Ba", 0.6327, 0.8059, 0.0107], ["Ba", 0.8693, 0.4545, 0.0365], ["Ba", 0.1938, 0.5816, 0.3168], ["O", 0.398, 0.604, 0.3386], ["Ba", 0.1526, 0.9312, 0.0536], ["O", 0.0406, 0.7142, 0.3567], ["Ba", 0.6582, 0.3179, 0.9727], ["O", 0.2495, 0.8523, 0.6638], ["La", 0.1035, 0.4738, 0.905], ["O", 0.1281, 0.0019, 0.4654], ["O", 0.3254, 0.294, 0.2341], ["O", 0.3176, 0.2623, 0.5389], ["Ba", 0.5699, 0.9841, 0.4249], ["Ba", 0.8793, 0.8714, 0.8665], ["O", 0.4995, 0.4756, 0.6536], ["O", 0.7982, 0.3194, 0.1542], ["Ba", 0.3329, 0.9734, 0.5445], ["Ba", 0.6419, 0.7888, 0.6496], ["Ba", 0.4568, 0.0788, 0.1332], ["Ba", 0.5024, 0.207, 0.6622], ["Ba", 0.6038, 0.5538, 0.2193], ["O", 0.8091, 0.5868, 0.2074], ["O", 0.4935, 0.7408, 0.7862], ["O", 0.1204, 0.1262, 0.0969], ["O", 0.0814, 0.5099, 0.1108], ["Ba", 0.3831, 0.3471, 0.0387], ["O", 0.5204, 0.7331, 0.1536], ["O", 0.2459, 0.5633, 0.8605], ["O", 0.6168, 0.1661, 0.501], ["Ba", 0.8666, 0.4306, 0.3394], ["Ba", 0.1254, 0.3175, 0.1596], ["La", 0.6971, 0.2228, 0.3368], ["O", 0.8536, 0.1164, 0.2933], ["O", 0.7224, 0.9438, 0.7428], ["Ba", 0.8775, 0.2952, 0.7396], ["Ba", 0.1444, 0.7249, 0.7826], ["Ba", 0.4146, 0.4014, 0.4096], ["Ba", 0.6789, 0.4369, 0.5662], ["La", 0.0698, 0.9501, 0.6568], ["O", 0.9837, 0.2998, 0.9503], ["O", 0.6947, 0.1956, 0.7882], ["La", 0.8664, 0.5944, 0.759], ["O", 0.7706, 0.4633, 0.8281], ["O", 0.7706, 0.6101, 0.5783], ["O", 0.7427, 0.7123, 0.8475], ["O", 0.4644, 0.8149, 0.4902], ["O", 0.2794, 0.809, 0.9352], ["O", 0.6153, 0.3982, 0.3572], ["Ba", 0.5893, 0.5674, 0.8395], ["Ba", 0.9637, 0.6838, 0.1298], ["O", 0.9908, 0.8848, 0.1691], ["Ba", 0.3344, 0.4252, 0.7286], ["O", 0.5057, 0.95, 0.9671], ["La", 0.626, 0.0519, 0.8746], ["O", 0.0534, 0.3337, 0.3596], ["O", 0.4702, 0.0217, 0.7104], ["Ba", 0.9849, 0.1674, 0.4427], ["Ba", 0.3462, 0.6549, 0.0316], ["Ba", 0.2586, 0.1563, 0.3504], ["La", 0.1053, 0.8636, 0.3233], ["O", 0.5167, 0.2041, 0.9802], ["O", 0.9651, 0.8159, 0.655], ["O", 0.7611, 0.9904, 0.0062], ["O", 0.823, 0.295, 0.4919], ["O", 0.0041, 0.4513, 0.7262], ["Ba", 0.7921, 0.9481, 0.2305], ["Ba", 0.1189, 0.1679, 0.8744], ["O", 0.0693, 0.9585, 0.8574], ["Ba", 0.1277, 0.3869, 0.5546], ["La", 0.3894, 0.8857, 0.8218], ["Ba", 0.3872, 0.6599, 0.5785], ["La", 0.4081, 0.7839, 0.297], ["O", 0.9821, 0.1176, 0.6653], ["O", 0.6193, 0.0716, 0.2506], ["O", 0.2336, 0.7622, 0.2259], ["O", 0.2508, 0.5195, 0.5343]]}, "run_times": ["r²SCAN and HSE06 on the channel's crystal in our DFT code (8 atoms): 26 s on 16 vCPUs (Intel Xeon).", "melt, quench and vibrations of the glass with PET-MAD, 6 runs (84 atoms): 1,101 to 1,841 s each on 4 vCPUs (AMD EPYC).", "r²SCAN relaxation of the glass in our DFT code, 6 runs (84 atoms): 346 to 811 s each on 16 vCPUs (AMD EPYC, Intel Xeon).", "levels of the glass in our DFT code, once with HSE06 and twice with dielectric-dependent PBE0, 6 runs (84 atoms): 245 to 793 s each on 16 vCPUs (AMD EPYC, Intel Xeon).", "melt and quench of the insulator on the channel with PET-MAD, 10 runs (209 atoms): 511 to 1,173 s each on 16 vCPUs (AMD EPYC, Intel Xeon).", "r²SCAN relaxation of the stack in our DFT code, 10 runs (209 atoms): 166 to 552 s each on 16 vCPUs (AMD EPYC, Intel Xeon)."]}